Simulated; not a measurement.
{"formula": "Sr2Co4GaSi3", "space_group": "P4mm", "property": "orbital make-up of the electronic states", "method": {"name": "r²SCAN, with Löwdin's projections of the states", "program": "our DFT code", "known_error": "In our tests on 61 crystals, our DFT code and VASP agreed within 0.05 eV on a centre and 1 point on a share nine times in ten, but another choice of orbitals often changes a share by 10 to 60% of itself, and typically moves a centre by 0.1 eV, or by 0.3 for an early metal's d and 0.7 for a metal's p."}, "notes": ["Our DFT code projects the states on free atoms' orbitals, made orthogonal by Löwdin's method, and our own script averages over energy, so counts and shares are approximate.", "A shell's centre is the mean energy of the middle 80% of its filled states, over all its element's atoms, and its marks are the means around their 10% and 90% points. Its count includes its share of the bonds, so a formally empty shell has one too.", "Energies are from the Fermi level, and states are counted down to −12 eV, or −17 for Ga 4s, Ga 4p and Si 3p. A shell may have gaps between its marks, so its centre is a mean and needn't be a level. Weight in a distant band can pull a mark far out, and the centre too.", "Densities of states are of both spins, and are converged to about 5%, except beside narrow peaks and in dips. Those at the Fermi level are averaged over about 0.1 eV, so beside a steep edge they take in its tail.", "The rest of the states lies in shells that aren't named, such as most elements' outer s, or in no orbital, as between the atoms. Most metals' empty p shells aren't projected on, so their neighbours' counts and shares take in part of that weight.", "The empty d shell of Sr is projected on for the shares, and not for the counts.", "The d shell of Sr is wide enough to take in part of the neighbours' states, so its weight at the Fermi level can be too high.", "The remaining notes are on the crystal's structure and ground state.", "r²SCAN puts the magnetic metals Cr, Fe and Co too low in energy beside many of their compounds, so one that has been made can seem unstable, most of all where that element is among its competing phases."], "structure": {"cell": {"a": 3.949, "c": 10.806}, "sites": [["Sr", "1a", 0, 0, 0], ["Sr", "1b", 0.5, 0.5, 0.501], ["Co", "2c", 0.5, 0, 0.2433], ["Co", "2c", 0.5, 0, 0.7493], ["Ga", "1a", 0, 0, 0.3583], ["Si", "1a", 0, 0, 0.648], ["Si", "1b", 0.5, 0.5, 0.1515], ["Si", "1b", 0.5, 0.5, 0.8492]], "relaxed_in": "r²SCAN", "starting_structure": "a calculated one, made by putting other elements into a structure from the Materials Project or the Crystallography Open Database and relaxing it with the learned potential PET-OMat"}, "values": {"filled_shells": {"Co 3d": {"electrons_per_atom": 8.1, "centre_eV": -1.83, "lower_mark_eV": -3.5, "upper_mark_eV": -0.7}, "Ga 4s": {"electrons_per_atom": 1.4, "centre_eV": -6.43, "lower_mark_eV": -7.8, "upper_mark_eV": -2.9}, "Ga 4p": {"electrons_per_atom": 2.5, "centre_eV": -2.37, "lower_mark_eV": -5.3, "upper_mark_eV": -0.9}, "Si 3p": {"electrons_per_atom": 3.2, "centre_eV": -3.14, "lower_mark_eV": -5.0, "upper_mark_eV": -1.1}}, "states_at_the_fermi_level_per_eV_per_atom": 0.37, "mean_states_per_eV_per_atom_in_ranges_from_the_fermi_level": {"−1.5 to 0 eV": 1.05, "−0.3 to 0 eV": 0.42, "0 to 0.3 eV": 0.44, "0 to 1.5 eV": 0.56}, "shares_at_the_fermi_level_percent": {"Co 3d": 52, "Si 3p": 18, "Sr 4d": 13, "Ga 4p": 7, "Ga 4s": 1, "the rest": 9}, "states_at_the_fermi_level_per_eV_per_atom_of_its_element": {"Sr 4d": 0.23, "Co 3d": 0.48, "Ga 4s": 0.037, "Ga 4p": 0.26, "Si 3p": 0.22}}, "ground_state": {"method": "r²SCAN", "program": "our DFT code", "energy_above_hull_meV_per_atom": 50, "magnetic_order": "none"}, "notes_on_the_results": {"notes": ["Within 1.5 eV of the Fermi level the density of states, per eV and atom and averaged over about 0.1 eV, is highest (1.89) at the lower end of that range. Within 1.5 eV of the Fermi level it is lowest (0.37) at the Fermi level."]}, "run_times": {"this_property": ["Our DFT code, r²SCAN single point with density of states, 2 runs (10 atoms, 324 k-points, 1,734-point k-mesh for the density of states): 27 s each on 16 vCPUs (AMD EPYC).", "Of these, the runs added for the analysis of the shells (methods run: r²SCAN) used 7.2 vCPU-minutes.", "Of these, the runs added for the analysis of the Fermi level (methods run: r²SCAN) used 7.2 vCPU-minutes.", "A calculation may also rest on runs that weren't added for it."]}}